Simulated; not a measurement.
{"material": "amorphous C₃₅N₃₁Si₂₇O₇ at 2.504 g/cm³", "family": "covalent amorphous films", "design": {"base": "C", "second": "N", "second_percent": 31, "third": "Si", "third_percent": 27, "fourth": "O", "fourth_percent": 7, "packing": 81}, "nominal_atomic_percent": {"C": 35.0, "N": 31.0, "O": 7.0, "Si": 27.0}, "method": "One cell of this glass, which learned potentials quenched from the melt and DFT then relaxed. One cell's values scatter about the glass's. Springs hindered gas molecules from forming while it was hot, and O from bonding to C or H. The density is an input. So fast a quench leaves far more dangling bonds than a real film has, and the composition may really crystallise or unmix. VASP then calculated the cells in r²SCAN+rVV10 at one k-point, without spin. A cell counts as relaxed if no force is over 0.15 eV/Å. A learned potential proposes how the ions follow a strain or a field, and directions in which it slides are pinned. That can leave one cell's modulus a fifth too high. The moduli are Voigt's averages, an upper bound. Neighbours are counted within 0.4 Å of the sum of their covalent radii but not across four-membered rings, and their means are over the atoms other than hydrogen. The mean bond length averages each kind of bond's median, and leaves out bonds to hydrogen. The formation energy is from the elements' crystals and molecules, whose runs had their own cutoff and k-meshes, with no correction. The electrons' responses are plain r²SCAN's. The spectrum is of independent electrons on a finer mesh, with the empty bands raised by HSE06's shift. The index is at 633 nm, from ε∞ in a finite field, with that spectrum's dispersion. A defect's absorption can pull a cell's index below √ε∞.", "check_against_measurements": {"summary": "Against measurements on deposited films, at their measured densities, this method's mean error, and its root-mean-square error in a change, were: Young's modulus 15% high and 31% (9 cases, and 4 with no value); index 31% high and 76% (10 cases, and 7 with no value); dielectric constant κ 4% low and 23% (13 cases, and 1 with no value). Over amorphous materials of all sorts, they were 1% high and 2% for 50 bond lengths, and 1% high and 13% for 53 coordination numbers. The index did no better than predicting no change. No formation energy or thermal conductivity was compared.", "properties": {"Young's modulus": {"bar": "missed, with an error in a change of 31%, against a bar of 22% and 143% for predicting no change", "least_change_taken_as_resolved": "37%"}, "dielectric constant κ": {"bar": "missed, with an error in a change of 23%, against a bar of 15% and 40% for predicting no change", "least_change_taken_as_resolved": "27%"}, "mean bond length": {"bar": "missed, with an error in a change of 2.7% among films, against a bar of 2% and 22% for predicting no change", "least_change_taken_as_resolved": "4%"}, "mean coordination number": {"bar": "missed, with an error in a change of 13% (15% among films), against a bar of 10% and 69% for predicting no change", "least_change_taken_as_resolved": "17%"}}, "failed": {"refractive index": "an error in a change of 76%, against a bar of 3.5% and 18% for predicting no change"}}, "atoms_in_the_cell": {"C": 34, "N": 30, "O": 7, "Si": 26}, "density_g_per_cm3": 2.504, "youngs_modulus_gpa": 196.264, "mean_coordination": 3.155, "mean_bond_length_angstrom": 1.66, "formation_energy_ev_per_atom": -0.481, "pressure_gpa": -2.672, "bulk_modulus_gpa": 125.55, "shear_modulus_gpa": 79.173, "failures": [], "structure_from_the_learned_potential": {"cubic_cell_side_angstrom": 10.348, "positions_angstrom": {"C": [[0.116, 2.977, 4.076], [2.584, 3.859, 4.132], [1.949, 6.076, 7.073], [3.05, 4.969, 5.025], [10.102, 5.828, 10.223], [1.411, 3.731, 6.107], [1.107, 2.737, 6.994], [5.605, 2.403, 3.169], [5.028, 3.013, 4.456], [9.871, 1.764, 4.561], [9.743, 6.258, 8.988], [4.721, 6.771, 4.459], [2.286, 4.976, 6.159], [5.475, 8.393, 9.904], [1.344, 8.194, 4.235], [3.522, 2.726, 4.558], [9.388, 5.025, 0.867], [9.804, 3.436, 2.825], [7.967, 4.941, 0.908], [9.905, 1.825, 9.894], [5.341, 9.537, 8.91], [0.654, 6.458, 6.972], [6.832, 0.519, 1.828], [10.29, 4.446, 1.848], [5.914, 1.053, 3.025], [5.431, 4.557, 4.495], [1.233, 3.542, 4.694], [9.011, 1.315, 3.473], [8.912, 2.342, 2.479], [6.337, 10.132, 0.567], [5.734, 2.573, 5.639], [6.282, 0.198, 9.518], [0.101, 7.215, 8.117], [4.365, 5.503, 4.689]], "N": [[6.341, 8.881, 6.285], [7.698, 3.997, 8.627], [4.079, 4.358, 1.498], [1.283, 4.833, 1.718], [6.682, 4.87, 4.524], [3.63, 9.597, 6.136], [5.15, 7.816, 4.125], [0.66, 2.133, 9.669], [7.773, 8.859, 3.817], [8.738, 1.634, 7.365], [3.091, 1.624, 4.972], [8.695, 1.419, 10.071], [0.184, 8.373, 4.119], [7.151, 6.815, 8.111], [4.484, 7.191, 7.702], [6.596, 2.739, 6.4], [6.378, 2.929, 0.508], [2.816, 6.261, 9.952], [7.25, 4.839, 2.057], [3.093, 3.552, 9.271], [0.59, 10.125, 7.013], [5.943, 8.824, 0.71], [5.546, 0.186, 4.102], [9.207, 6.05, 4.062], [5.405, 5.273, 9.658], [8.472, 9.385, 8.101], [8.741, 4.693, 6.597], [2.85, 0.917, 8.334], [2.565, 8.801, 8.532], [8.704, 7.469, 6.015]], "O": [[3.399, 0.092, 0.604], [9.187, 9.19, 1.691], [3.13, 10.174, 3.216], [0.14, 9.468, 9.773], [1.139, 7.751, 1.232], [2.437, 2.193, 1.987], [1.044, 0.031, 1.687]], "Si": [[5.652, 3.696, 1.862], [10.176, 9.035, 8.223], [9.578, 5.936, 5.812], [8.286, 5.531, 8.102], [2.115, 2.47, 8.583], [2.625, 3.798, 2.249], [8.924, 7.754, 4.37], [6.286, 9.059, 4.591], [2.306, 10.004, 7.274], [7.928, 0.586, 8.624], [8.285, 10.085, 2.715], [0.305, 9.131, 0.993], [7.7, 1.966, 1.102], [3.516, 10.061, 9.391], [2.537, 0.571, 1.899], [3.841, 0.151, 4.651], [10.26, 1.341, 6.435], [2.872, 7.072, 8.368], [4.862, 8.828, 7.174], [7.671, 8.181, 7.157], [5.626, 6.811, 8.933], [1.384, 6.266, 0.565], [3.782, 4.767, 10.089], [8.051, 4.88, 3.587], [6.774, 4.304, 9.946], [8.093, 3.207, 7.194]]}}, "structure_relaxed_by_dft": {"cubic_cell_side_angstrom": 10.348, "positions_angstrom": {"C": [[0.1, 3.003, 4.096], [2.588, 3.908, 4.109], [2.02, 5.927, 7.096], [3.176, 4.93, 5.063], [10.073, 5.828, 10.163], [1.452, 3.695, 6.086], [1.073, 2.747, 7.019], [5.576, 2.378, 3.152], [5.027, 2.987, 4.439], [9.855, 1.791, 4.578], [9.782, 6.259, 8.91], [4.816, 6.715, 4.36], [2.424, 4.867, 6.199], [5.482, 8.367, 9.887], [1.362, 8.269, 4.289], [3.485, 2.762, 4.537], [9.343, 5.049, 0.835], [9.677, 3.517, 2.886], [7.922, 4.975, 0.889], [9.904, 1.788, 9.926], [5.376, 9.509, 8.923], [0.752, 6.377, 6.932], [6.807, 0.497, 1.832], [10.228, 4.471, 1.823], [5.869, 1.028, 3.008], [5.558, 4.507, 4.516], [1.183, 3.672, 4.693], [8.991, 1.336, 3.479], [8.867, 2.331, 2.482], [6.355, 10.085, 0.578], [5.731, 2.554, 5.62], [6.284, 0.183, 9.545], [0.38, 7.195, 8.159], [4.492, 5.462, 4.714]], "N": [[6.285, 8.824, 6.272], [7.701, 4.029, 8.612], [4.069, 4.367, 1.504], [1.219, 4.811, 1.692], [6.811, 4.722, 4.461], [3.601, 9.629, 6.141], [5.223, 7.756, 3.955], [0.661, 2.099, 9.701], [7.798, 8.867, 3.874], [8.704, 1.618, 7.364], [3.07, 1.652, 4.966], [8.682, 1.389, 10.072], [0.198, 8.436, 4.164], [7.09, 6.791, 8.085], [4.349, 7.208, 7.725], [6.496, 2.674, 6.489], [6.381, 2.94, 0.502], [2.794, 6.302, 10.032], [7.232, 4.861, 2.051], [3.006, 3.61, 9.323], [0.589, 10.154, 7.035], [5.969, 8.77, 0.703], [5.516, 0.162, 4.096], [9.235, 6.087, 4.056], [5.361, 5.268, 9.633], [8.461, 9.356, 8.083], [8.721, 4.662, 6.542], [2.891, 1.002, 8.331], [2.623, 8.908, 8.563], [8.744, 7.436, 6.069]], "O": [[3.45, 0.152, 0.609], [9.169, 9.216, 1.698], [3.108, 10.2, 3.208], [0.107, 9.427, 9.757], [1.062, 7.742, 1.284], [2.403, 2.211, 1.991], [1.053, 0.031, 1.638]], "Si": [[5.65, 3.716, 1.863], [10.185, 8.99, 8.19], [9.659, 5.884, 5.798], [8.291, 5.558, 8.048], [2.079, 2.518, 8.577], [2.602, 3.818, 2.243], [8.957, 7.763, 4.424], [6.268, 9.022, 4.582], [2.299, 10.074, 7.303], [7.929, 0.561, 8.622], [8.28, 10.09, 2.748], [0.276, 9.135, 0.979], [7.691, 1.954, 1.11], [3.554, 10.143, 9.383], [2.53, 0.594, 1.884], [3.801, 0.168, 4.658], [10.263, 1.369, 6.436], [2.624, 7.112, 8.432], [4.787, 8.799, 7.18], [7.638, 8.158, 7.148], [5.537, 6.793, 8.876], [1.331, 6.285, 0.567], [3.744, 4.812, 10.117], [8.206, 4.824, 3.521], [6.741, 4.318, 9.914], [8.086, 3.199, 7.196]]}}, "run_times": ["melt and quenches on learned NEPs in LAMMPS, and an anneal on PET-MAD-S 1.6, 6 runs (97 to 103 atoms): 3,163 to 6,055 s each on 4 vCPUs (AMD EPYC, Intel Xeon).", "r²SCAN+rVV10 relaxation in VASP, 5 runs (97 to 103 atoms): 428 to 980 s each on 16 vCPUs (AMD EPYC).", "r²SCAN response to a field in VASP, with no result, 2 runs: 51 to 77 s each on 16 vCPUs (AMD EPYC).", "r²SCAN+rVV10 elastic constants in VASP, 5 runs (97 to 103 atoms): 735 to 1,032 s each on 16 vCPUs (AMD EPYC, Intel Xeon).", "HSE06 levels in VASP, 3 runs (97 to 103 atoms): 98 to 546 s each on 16 vCPUs (AMD EPYC).", "r²SCAN optical spectrum in VASP, 3 runs (97 to 103 atoms): 411 to 654 s each on 16 vCPUs (AMD EPYC, Intel Xeon).", "r²SCAN response to a field in VASP (103 atoms): 2,640 s on 16 vCPUs (AMD EPYC).", "r²SCAN response to a field in VASP (again, by damped steps, as the Born charges had missed their sum rule) (103 atoms): 5,207 s on 16 vCPUs (Intel Xeon).", "r²SCAN+rVV10 force constants in VASP (103 atoms): 684 s on 16 vCPUs (AMD EPYC)."]}